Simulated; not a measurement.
{"formula": "In3CrO6", "space_group": "P2_1/c", "property": "Bader charges", "method": {"name": "r²SCAN+U (U = 1 eV on Cr), with Bader's analysis of the density", "program": "our DFT code", "known_error": "In our tests on over 100 crystals, our DFT code's and VASP's mean charges of an element differed by 0.01 e in the median, and by about 0.3 e at most, in perchlorates, where our DFT code's match a calculation with all the electrons."}, "notes": ["A Bader charge is not an oxidation state: in a salt it's usually smaller, and in an alloy it also counts how the atoms share the space.", "Our own script averages the atoms' charges, and gives any maximum of the density on a bond between two like atoms of a non-metal or metalloid to those atoms.", "The remaining notes are on the crystal's structure and ground state.", "In our tests on oxides, the gap in r²SCAN with a U missed measured ones by 0.5 eV on average, and was about as often too wide as too narrow.", "r²SCAN+U can choose the wrong magnetic order, or give one to a crystal that really has none."], "caution": "The crystal's structure or ground state is in some doubt; see the notes after the results.", "structure": {"cell": {"a": 5.278, "b": 5.473, "c": 9.562, "beta": 124}, "sites": [["In", "2a", 0, 0, 0], ["In", "4e", 0.2256, 0.0589, 0.7486], ["Cr", "2d", 0.5, 0, 0.5], ["O", "4e", 0.1276, 0.1843, 0.4278], ["O", "4e", 0.2413, 0.7021, 0.4197], ["O", "4e", 0.402, 0.0762, 0.264]], "relaxed_in": "r²SCAN+U (U = 1 eV on Cr)", "starting_structure": "a calculated one from the Alexandria database"}, "values": {"mean_charges_e": {"In": 1.94, "Cr": 1.89, "O": -1.29}, "mean_basin_volumes_Å3": {"In": 11.6, "Cr": 7.6, "O": 12.0}}, "ground_state": {"method": "r²SCAN+U", "program": "our DFT code", "energy_above_hull_meV_per_atom": 79, "magnetic_order": "antiferromagnetic"}, "notes_on_the_results": {"notes": ["The remaining notes are on the crystal's structure and ground state.", "Another structure of this formula, one from Alexandria in space group R-3, lies 66 meV per atom below the crystal."]}, "run_times": {"this_property": ["Our DFT code, r²SCAN+U single point with Bader charges (40 atoms, 96 k-points, spin-polarised): 2.6 min on 16 vCPUs (Intel Xeon)."]}}